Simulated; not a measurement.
{"formula": "BeP2", "space_group": "C2/c", "property": "lattice thermal conductivity", "of": {"temperature_K": 300}, "method": {"name": "the phonons' Boltzmann equation with three-phonon, four-phonon and isotope scattering, and wave-like tunnelling between branches, on forces from r²SCAN", "program": "The DFT code, phono3py 4.13 and FourPhonon 1.3, with our own scripts for the force constants", "known_error": "In our test of r²SCAN near 300 K on 44 crystals that are bonded in three dimensions, it lay typically 13% above single crystals' measured values and 50% above polycrystals', and one in ten was off by a factor of 2."}, "notes": ["The conductivity is a mean over directions, for the perfect lattice as it is at 0 K, whether or not that survives to this temperature.", "The force constants were fitted to the forces in 70 randomly displaced supercells, with Born charges found by perturbation theory with r²SCAN.", "The strongest bonds set the cubic forces' share, which says little of a loosely held atom.", "The carriers' medians are weighted by the heat that each mode carries, and that of the free path needn't be the product of the other two. These medians follow whichever modes still carry the heat, so more scattering can raise them.", "Branches are counted from the lowest at each wavevector.", "The phonons' mesh has 250 wavevectors, and a listed mode's share of the heat is that of all its equivalent wavevectors together. The modes nearest Γ also stand for the longer waves that the mesh misses, so their shares, and those of the lowest frequencies, depend on the mesh.", "The grains' walls are taken to scatter every phonon.", "Wavevectors q are in the reciprocal axes of the conventional cell."], "values": {"conductivity_W_per_m_K": 86, "conductivity_by_axis_W_per_m_K": {"a": 91, "b": 90, "c": 79}, "principal_conductivities_W_per_m_K": [77, 90, 91], "isotopically_pure_conductivity_W_per_m_K": 86, "conductivity_in_100_nm_grains_W_per_m_K": 24, "lattice_thermal_diffusivity_mm2_per_s": 45, "isochoric_heat_capacity_MJ_per_m3_K": 1.92, "heat_carriers": {"median_free_path_nm": 370, "median_speed_km_per_s": 4.7, "median_lifetime_ps": 72, "percent_of_heat_capacity_that_carries_half_the_heat": 1.5}, "frequency_below_which_heat_is_carried_cm-1": {"50%": 106, "90%": 203}, "percent_of_heat_by_frequency_cm-1": {"0 to 50": 9, "50 to 100": 37, "100 to 150": 32, "150 to 200": 12, "200 to 250": 5, "250 to 300": 3, "over 300": 2}, "percent_of_heat_by_branch": {"1": 31, "2": 20, "3": 22, "4": 4, "5": 3, "6": 2, "7 to 72": 20}, "modes_that_carry_the_most_heat": [{"branch": 3, "at": "q = (0, 1/5, 0)", "equivalent_wavevectors": 2, "frequency_cm-1": 56, "speed_km_per_s": 8.3, "lifetime_ps": 310, "percent_of_heat": 3.5}, {"branch": 1, "at": "q = (1/5, 0, −1/5)", "equivalent_wavevectors": 2, "frequency_cm-1": 45, "speed_km_per_s": 4.7, "lifetime_ps": 640, "percent_of_heat": 2.9}, {"branch": 3, "at": "q = (0, 0, 1/5)", "equivalent_wavevectors": 2, "frequency_cm-1": 73, "speed_km_per_s": 8.1, "lifetime_ps": 190, "percent_of_heat": 2.7}, {"branch": 1, "at": "q = (1/5, 1/5, 0)", "equivalent_wavevectors": 4, "frequency_cm-1": 47, "speed_km_per_s": 4.7, "lifetime_ps": 350, "percent_of_heat": 2.3}, {"branch": 1, "at": "q = (0, 1/5, 1/5)", "equivalent_wavevectors": 4, "frequency_cm-1": 53, "speed_km_per_s": 4.8, "lifetime_ps": 270, "percent_of_heat": 2.1}, {"branch": 3, "at": "q = (1/5, 1/5, 0)", "equivalent_wavevectors": 4, "frequency_cm-1": 87, "speed_km_per_s": 8.6, "lifetime_ps": 90, "percent_of_heat": 2.0}, {"branch": 3, "at": "q = (1/5, 0, 0)", "equivalent_wavevectors": 2, "frequency_cm-1": 60, "speed_km_per_s": 8.5, "lifetime_ps": 140, "percent_of_heat": 1.7}, {"branch": 3, "at": "q = (1/5, 1/5, −1/5)", "equivalent_wavevectors": 4, "frequency_cm-1": 106, "speed_km_per_s": 8.8, "lifetime_ps": 65, "percent_of_heat": 1.6}], "heat_capacity_weighted_anharmonic_linewidth_percent_of_frequency": 0.22, "cubic_forces_at_classical_thermal_displacements_percent_of_harmonic": 13, "four_phonon_percent_of_heat_carrying_phonons_scattering": 5, "tunnelling_percent_of_conductivity": 0}, "structure": {"cell": {"a": 10.04, "b": 10.04, "c": 7.923, "beta": 108.42}, "sites": [["Be", "8f", 0.0835, 0.1865, 0.0766], ["Be", "8f", 0.1703, 0.4394, 0.4268], ["P", "4e", 0, 0.0669, 0.25], ["P", "4e", 0, 0.5578, 0.25], ["P", "8f", 0.0807, 0.312, 0.5796], ["P", "8f", 0.166, 0.064, 0.9159], ["P", "8f", 0.2463, 0.3122, 0.2531]], "relaxed_in": "r²SCAN", "starting_structure": "a calculated one from the Materials Project"}, "ground_state": {"method": "r²SCAN", "program": "dft", "energy_above_hull_meV_per_atom": 0, "magnetic_order": "none"}, "notes_on_the_results": {"notes": ["The direction of the lowest principal value lies 5° from the normal to a and b.", "The conductivity would be 5% higher without four-phonon scattering, and 1% lower in the relaxation-time approximation.", "Our own correction for the longest sound waves, which phono3py's mesh samples poorly, gives 13% of the conductivity.", "A separate calculation of its harmonic spectrum, by frozen waves, found no imaginary mode at its own wavevectors.", "The remaining notes are on the crystal's structure and ground state.", "At its size, the gap in r²SCAN is typically 20 to 40% too narrow, by our tests, and can be under half the real one."]}, "run_times": {"this_property": ["Drawing of randomly displaced supercells: 3 s on 4 vCPUs (AMD EPYC).", "r²SCAN single point, 74 runs: from 7 s (72 atoms, 6 k-points) to 73 s (120 atoms, 12 k-points) on 16 vCPUs, summing to 27 min.", "r²SCAN DFPT permittivity and Born charges with their ground state (24 atoms, 60 k-points, 160-point k-mesh for the field's response in a reduced basis): 4.5 min on 16 vCPUs (Intel Xeon).", "phono3py and FourPhonon, phonon Boltzmann transport with three-phonon scattering and randomly sampled four-phonon processes, after a fit of force constants to given forces (24 atoms, 250 three-phonon q-points): 5.0 min on 16 vCPUs (AMD EPYC).", "Together these used 9.8 vCPU-hours."]}}